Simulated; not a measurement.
{"material": "amorphous SiO₂/largely crystalline HfO₂ with an oxide layer of Sn, at 3.6×10¹⁴ cations/cm²", "family": "thinner and thicker dipole layers between amorphous silica and largely crystalline hafnia", "design": {"dopant": "Sn", "codopant": null, "share": 50, "cations": 4}, "added_cations_1e14_per_cm2": {"Sn": 3.63}, "method": "Learned potentials made this structure. NEP89 quenched the two films, and PET-MAD relaxed them, and then, with every mass set to 25 u, melted the middle of the stack at 5000 K, held it at 3200 K for 4.5 ps, cooled it to 1400 K in 9 ps and then to 100 K, and relaxed it. r²SCAN at 500 eV (PAW, Γ point, dipole correction) then relaxed it for up to 12 steps, towards 0.12 eV/Å. Atoms tagged 0 stayed where the potentials put them, and those tagged 2 moved as one body. The undoped stacks' and crystalline oxides' values were calculated beforehand in the DFT code, with the same PAW files. A threshold shift is the vacuum step of a blank, which is the same stack with a layer of HfO₂, less this stack's. The blank's layer has as many cations as this one. What HSE06 adds to the blank is taken from a blank with eight. No cell was tested for whether bonds still join the silica to the hafnia.", "check_against_measurements": "At this dose the method failed its check. With La, Al and Y, mean shifts from the blank were 0.165 V off, where predicting no shift gives 0.166, though the three came out in the measured order. From the stack with no layer, which wasn't the check's zero, they were 0.05 V off. The measured values were interpolated or scaled from other doses, and the other elements and quantities are unchecked at this one. No measured shift was compared for Sn.", "limits": "There is no silicon channel, gate metal or fixed charge, and the layer was put at the interface by hand. The potentials have no explicit long-range electrostatics. PET-MAD's energies favour large dipoles more than r²SCAN's do, so it probably exaggerates differences between layers. The slab's free faces can set its gap. The melt's height is fixed by an assumed volume for each oxide, which the added thickness mostly repeats.", "note": "This is one small glass. Its step scatters from glass to glass by 0.6 to 1.2 V, depending on the layer, so only the mean of many is a prediction. A state's shares are as the DFT code divides it among the atoms, and another division would give other shares.", "zero_of_the_shifts": "The blank only adds HfO₂ to HfO₂, which should shift nothing, yet its vacuum step lies 0.21 ± 0.05 V from that of the stack with no layer, for an unknown cause. So the zero of these shifts is unsure by about that much, and those from the blank were mostly more negative than the measured ones. This layer's mean shift is negative from the blank and positive from the stack with no layer, so the calculation doesn't show which way it moves a threshold.", "threshold_shift_of_all_cells_V": {"mean": -0.082, "standard_error": 0.066, "cells": 118, "mean_from_the_stack_with_no_layer": 0.111}, "r2SCAN": {"vacuum_step_hafnia_less_silica_eV": -0.937, "slab_gap_eV": 3.015, "highest_filled_state_shares": {"O": 0.95, "Si": 0.01, "Hf": 0.03, "Sn": 0.01}, "lowest_empty_state_shares": {"O": 0.56, "Si": 0.07, "Hf": 0.02, "Sn": 0.35}, "threshold_shift_V": -0.443, "largest_force_left_eV_per_angstrom": 0.07, "dopants": {"Sn": {"effective_coordination_number": 4.33, "oxygen_bond_angstrom": 1.989, "share_of_its_oxygens_on_Si": 0.69, "share_of_its_oxygens_on_Hf": 0.31}}, "Si_O_Si_bridges": 37, "oxygens_on_one_Si": 22, "O_O_bonds": 0}, "structure_from_the_learned_potentials": {"cell_angstrom": [10.5, 10.5, 28.0], "elements": "O O Si O O O O O O O Si O O O Si Si O O Si Si O O Si Si O O Si O Si Si O Si Si Si Si Si O Si Si O Si O Si O O O O O Si O O O O O O Si O O O O O O O Si O O Si O O O O O Hf O O Hf O O O O O Hf Hf Hf O Hf O O O O Hf O O O Hf O O Hf Hf O O O O O O O Hf O O O Hf Hf Hf O O O O O O O O Hf O O O Hf Hf Hf O Hf O Hf O O Hf O O O O Hf Hf Hf O O O O Sn O O Sn O O O Sn O Sn", "tags": "010111010010110100001001011111000111000000000101000011110111110111111000211212212211112222212211112211211212211121122121221121121222211211221221111111111111", "positions_angstrom": [[8.918, 8.432, 8.398], [1.274, 9.657, 13.286], [9.775, 1.052, 7.164], [6.668, 9.171, 9.655], [8.722, 10.019, 10.884], [5.717, 0.647, 11.152], [4.837, 8.443, 7.996], [9.89, 6.047, 13.74], [6.283, 1.078, 8.612], [0.777, 1.049, 6.577], [5.315, 7.705, 17.032], [5.702, 6.305, 5.567], [1.129, 10.272, 10.66], [4.91, 6.584, 9.973], [7.134, 6.383, 6.44], [3.739, 2.406, 14.176], [3.78, 4.45, 5.312], [2.109, 9.531, 5.452], [1.842, 8.138, 6.293], [5.511, 2.351, 7.966], [5.7, 6.96, 12.406], [2.535, 3.349, 7.266], [4.111, 5.93, 5.963], [8.061, 4.0, 10.508], [6.579, 3.515, 7.743], [6.465, 9.716, 13.211], [0.632, 1.133, 9.916], [4.19, 4.907, 11.847], [9.037, 8.729, 15.884], [8.245, 8.78, 9.879], [4.159, 5.885, 7.587], [8.142, 3.76, 7.465], [2.794, 3.078, 8.835], [8.46, 2.87, 14.2], [2.912, 3.926, 11.714], [0.041, 3.49, 12.029], [8.94, 2.442, 6.865], [2.239, 0.499, 6.15], [9.228, 8.556, 6.807], [8.087, 7.658, 6.038], [5.133, 6.892, 8.43], [8.111, 5.044, 6.44], [3.501, 2.99, 6.002], [4.367, 2.756, 9.035], [4.866, 2.257, 6.492], [0.196, 2.256, 11.015], [2.849, 6.98, 5.644], [6.778, 4.936, 10.898], [3.508, 9.333, 8.325], [3.264, 0.193, 7.431], [6.653, 6.576, 7.982], [2.259, 8.384, 7.862], [8.392, 7.394, 10.743], [9.853, 2.923, 13.354], [3.282, 2.57, 12.566], [1.582, 9.138, 11.778], [0.204, 7.961, 6.35], [2.521, 4.03, 10.11], [7.891, 2.52, 11.071], [1.406, 4.32, 12.308], [0.738, 7.777, 11.429], [2.429, 2.107, 15.123], [8.663, 4.085, 8.976], [5.682, 10.482, 9.692], [4.106, 10.063, 9.638], [9.459, 4.639, 11.334], [5.428, 5.808, 11.301], [1.895, 1.766, 9.154], [7.752, 4.316, 14.197], [9.102, 10.183, 6.555], [2.8, 1.732, 5.219], [9.939, 0.973, 8.784], [10.366, 8.115, 22.354], [5.011, 10.302, 19.054], [8.461, 3.054, 18.646], [6.865, 2.868, 22.356], [1.678, 5.105, 19.006], [1.618, 4.161, 22.728], [3.365, 1.392, 20.967], [3.779, 7.712, 17.665], [10.364, 9.367, 20.77], [3.365, 2.866, 22.354], [1.762, 1.511, 16.897], [10.415, 9.414, 18.589], [1.388, 8.035, 18.403], [8.875, 5.58, 15.435], [8.616, 1.722, 22.781], [3.365, 6.643, 20.969], [6.866, 6.642, 20.968], [8.614, 9.411, 22.728], [8.616, 5.53, 21.256], [8.644, 0.134, 19.15], [10.366, 6.645, 20.965], [1.614, 1.72, 22.779], [6.868, 9.628, 18.444], [3.153, 8.702, 11.642], [3.039, 2.186, 18.176], [8.877, 1.569, 17.392], [3.366, 8.116, 22.356], [5.115, 1.72, 22.78], [1.606, 0.066, 19.156], [8.762, 8.743, 17.54], [10.365, 1.394, 20.968], [5.406, 3.459, 17.581], [5.346, 6.651, 15.843], [5.116, 6.97, 22.78], [6.35, 0.087, 15.143], [6.864, 9.366, 20.772], [10.364, 4.117, 20.774], [2.575, 10.087, 16.671], [6.965, 4.467, 18.624], [3.208, 9.453, 18.572], [6.867, 8.115, 22.355], [2.215, 7.052, 15.367], [7.302, 5.009, 16.71], [5.111, 4.161, 22.729], [8.612, 4.162, 22.73], [4.41, 3.852, 14.492], [6.866, 1.393, 20.969], [8.334, 9.993, 15.2], [8.618, 6.97, 22.781], [5.115, 0.28, 21.256], [3.992, 9.133, 14.448], [8.645, 5.535, 19.161], [3.365, 4.116, 20.771], [3.622, 3.988, 18.642], [5.28, 4.698, 15.979], [1.614, 0.28, 21.253], [5.152, 5.269, 19.23], [5.115, 5.53, 21.256], [5.114, 9.41, 22.729], [8.614, 0.281, 21.256], [6.865, 4.115, 20.773], [3.374, 5.015, 16.939], [1.906, 6.463, 17.155], [1.613, 9.411, 22.727], [10.458, 5.54, 16.877], [6.321, 7.677, 18.302], [3.365, 9.365, 20.771], [10.365, 2.866, 22.356], [10.25, 4.365, 18.615], [1.614, 5.531, 21.256], [1.614, 6.97, 22.781], [7.041, 0.765, 17.087], [8.893, 2.618, 15.722], [8.252, 7.388, 15.416], [7.497, 0.703, 11.942], [7.553, 1.586, 13.724], [0.323, 2.779, 17.614], [4.791, 8.682, 12.745], [4.894, 1.324, 14.557], [0.143, 8.611, 15.768], [10.481, 0.349, 17.169], [9.733, 6.693, 11.965], [5.726, 9.222, 16.528], [2.031, 8.968, 14.992]]}, "structure_after_r2SCAN": {"cell_angstrom": [10.5, 10.5, 28.0], "elements": "O O Si O O O O O O O Si O O O Si Si O O Si Si O O Si Si O O Si O Si Si O Si Si Si Si Si O Si Si O Si O Si O O O O O Si O O O O O O Si O O O O O O O Si O O Si O O O O O Hf O O Hf O O O O O Hf Hf Hf O Hf O O O O Hf O O O Hf O O Hf Hf O O O O O O O Hf O O O Hf Hf Hf O O O O O O O O Hf O O O Hf Hf Hf O Hf O Hf O O Hf O O O O Hf Hf Hf O O O O Sn O O Sn O O O Sn O Sn", "tags": "010111010010110100001001011111000111000000000101000011110111110111111000211212212211112222212211112211211212211121122121221121121222211211221221111111111111", "positions_angstrom": [[8.918, 8.432, 8.398], [1.194, 9.697, 13.159], [9.775, 1.052, 7.164], [6.668, 9.19, 9.667], [8.731, 10.08, 10.863], [5.723, 0.701, 11.134], [4.837, 8.443, 7.996], [10.032, 6.192, 13.664], [6.283, 1.078, 8.612], [0.777, 1.049, 6.577], [5.312, 8.032, 16.872], [5.702, 6.305, 5.567], [1.164, 10.273, 10.574], [4.923, 6.656, 9.976], [7.134, 6.383, 6.44], [3.736, 2.611, 14.081], [3.78, 4.45, 5.312], [2.109, 9.531, 5.452], [1.842, 8.138, 6.293], [5.511, 2.351, 7.966], [5.731, 7.05, 12.405], [2.535, 3.349, 7.266], [4.111, 5.93, 5.963], [8.051, 4.058, 10.498], [6.579, 3.515, 7.743], [6.51, 9.837, 13.181], [0.636, 1.148, 9.903], [4.164, 5.039, 11.803], [9.071, 9.012, 15.767], [8.251, 8.826, 9.876], [4.159, 5.885, 7.587], [8.142, 3.76, 7.465], [2.794, 3.078, 8.835], [8.421, 3.132, 14.074], [2.906, 4.049, 11.641], [0.052, 3.548, 11.964], [8.94, 2.442, 6.865], [2.239, 0.499, 6.15], [9.228, 8.556, 6.807], [8.087, 7.658, 6.038], [5.133, 6.892, 8.43], [8.111, 5.044, 6.44], [3.501, 2.99, 6.002], [4.367, 2.756, 9.035], [4.866, 2.257, 6.492], [0.213, 2.274, 11.003], [2.849, 6.98, 5.644], [6.771, 4.995, 10.886], [3.508, 9.333, 8.325], [3.264, 0.193, 7.431], [6.653, 6.576, 7.982], [2.259, 8.384, 7.862], [8.403, 7.45, 10.75], [9.852, 3.031, 13.297], [3.29, 2.693, 12.47], [1.616, 9.15, 11.692], [0.204, 7.961, 6.35], [2.522, 4.109, 10.039], [7.901, 2.575, 11.042], [1.395, 4.422, 12.219], [0.814, 7.785, 11.261], [2.406, 2.354, 15.001], [8.663, 4.085, 8.976], [5.678, 10.497, 9.697], [4.105, 10.073, 9.634], [9.472, 4.694, 11.273], [5.445, 5.895, 11.304], [1.9, 1.783, 9.149], [7.77, 4.597, 13.949], [9.102, 10.183, 6.555], [2.8, 1.732, 5.219], [9.939, 0.973, 8.784], [10.378, 8.527, 22.171], [5.03, 10.657, 18.878], [8.437, 3.486, 18.489], [6.877, 3.279, 22.173], [1.687, 5.486, 18.833], [1.63, 4.572, 22.545], [3.377, 1.804, 20.784], [3.783, 8.063, 17.506], [10.376, 9.778, 20.587], [3.378, 3.278, 22.171], [1.75, 1.836, 16.806], [10.436, 9.769, 18.381], [1.427, 8.394, 18.314], [8.892, 5.813, 15.292], [8.628, 2.133, 22.598], [3.377, 7.054, 20.786], [6.879, 7.054, 20.785], [8.626, 9.822, 22.545], [8.628, 5.941, 21.072], [8.662, 0.515, 18.97], [10.378, 7.056, 20.782], [1.626, 2.131, 22.596], [6.882, 9.951, 18.298], [3.188, 8.722, 11.637], [3.064, 2.57, 18.008], [8.874, 1.957, 17.299], [3.378, 8.528, 22.172], [5.127, 2.132, 22.597], [1.612, 0.467, 18.943], [8.733, 9.074, 17.407], [10.377, 1.805, 20.785], [5.409, 3.854, 17.432], [5.325, 7.013, 15.65], [5.128, 7.382, 22.597], [6.395, 0.385, 15.044], [6.877, 9.777, 20.589], [10.377, 4.529, 20.591], [2.574, 10.418, 16.53], [6.96, 4.931, 18.443], [3.224, 9.799, 18.422], [6.879, 8.526, 22.172], [2.218, 7.338, 15.203], [7.26, 5.378, 16.498], [5.123, 4.572, 22.546], [8.624, 4.574, 22.547], [4.396, 4.064, 14.382], [6.878, 1.804, 20.785], [8.395, 10.259, 15.035], [8.63, 7.381, 22.598], [5.127, 0.691, 21.072], [3.98, 9.419, 14.344], [8.663, 5.955, 18.973], [3.377, 4.528, 20.587], [3.625, 4.369, 18.476], [5.228, 5.047, 15.809], [1.626, 0.692, 21.07], [5.14, 5.689, 19.045], [5.127, 5.942, 21.073], [5.127, 9.822, 22.546], [8.626, 0.693, 21.072], [6.877, 4.527, 20.589], [3.359, 5.387, 16.772], [1.88, 6.826, 17.012], [1.626, 9.822, 22.543], [10.458, 5.862, 16.721], [6.337, 7.986, 18.129], [3.378, 9.776, 20.588], [10.378, 3.278, 22.173], [10.249, 4.737, 18.465], [1.627, 5.942, 21.073], [1.626, 7.381, 22.597], [7.076, 1.087, 16.922], [8.806, 3.031, 15.629], [8.37, 7.655, 15.238], [7.51, 0.782, 11.921], [7.518, 1.825, 13.645], [0.308, 3.122, 17.501], [4.833, 8.78, 12.74], [4.884, 1.538, 14.448], [0.2, 8.93, 15.829], [10.452, 0.724, 16.986], [9.815, 6.742, 11.874], [5.735, 9.549, 16.398], [2.042, 9.26, 14.891]]}, "run_times": ["melt and quench of 2 cells with the learned potential PET-MAD, 64 runs (156 atoms): 2,024 to 5,084 s each on 4 vCPUs (AMD EPYC, Intel Xeon).", "r²SCAN relaxation, 128 runs (156 atoms): 91 to 918 s each on 16 vCPUs (AMD EPYC, Intel Xeon).", "HSE06 single point, 4 runs (156 atoms): 401 to 711 s each on 16 vCPUs (AMD EPYC, Intel Xeon)."]}